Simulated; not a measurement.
{"formula": "MgV4O4(PO4)4", "space_group": "P-1", "property": "electric field gradients and quadrupole couplings", "method": {"name": "r²SCAN+U (U = 1 eV on V)", "program": "dft", "known_error": "In our tests on 74 crystals, none a known magnet or with a U, 83 quadrupole couplings lay typically 10% from the measured ones, but small ones can be far off, and in four salts with nearly degenerate d orbitals Fe's Mössbauer splittings were mostly 1.6 to 3 times too large."}, "notes": ["The gradients are for atoms at rest. Vzz is the tensor's principal value of largest size. A coupling is the size of eQVzz/h, for the isotope's tabulated quadrupole moment Q (Stone, IAEA, INDC(NDS)-0833, 2021). A site's number counts its element's sites in the structure's order.", "The gradients are those of the magnetic state, whose order, uneven filling of the orbitals or slight distortion can give a site a gradient or an asymmetry that the structure's symmetry forbids. Where it makes a site's atoms differ, the largest is given. An NQR line leaves out the hyperfine field of that order, which would split it.", "The remaining notes are on the crystal's structure and ground state.", "r²SCAN+U can choose the wrong magnetic order, or give one to a crystal that really has none.", "A U can give moments to a compound with one d electron that really has none, as it does the metal SrVO₃, and VO₂, whose ions really pair."], "caution": "The crystal's structure or ground state is in some doubt; see the notes after the results.", "structure": {"cell": {"a": 5.182, "b": 7.191, "c": 10.008, "alpha": 70.08, "beta": 76.36, "gamma": 69.27}, "sites": [["Mg", "1a", 0, 0, 0], ["V", "1d", 0.5, 0, 0], ["V", "1g", 0, 0.5, 0.5], ["V", "2i", 0.4805, 0.2537, 0.2596], ["P", "2i", 0.1206, 0.9409, 0.3169], ["P", "2i", 0.1317, 0.4493, 0.8142], ["O", "2i", 0.1281, 0.7291, 0.4265], ["O", "2i", 0.1636, 0.2414, 0.9316], ["O", "2i", 0.1674, 0.4102, 0.1601], ["O", "2i", 0.1934, 0.416, 0.6657], ["O", "2i", 0.1826, 0.9214, 0.6719], ["O", "2i", 0.2144, 0.9133, 0.1648], ["O", "2i", 0.3148, 0.0282, 0.3516], ["O", "2i", 0.3377, 0.5449, 0.8351], ["O", "2i", 0.33, 0.348, 0.3982], ["O", "2i", 0.3999, 0.8692, 0.9076]], "relaxed_in": "r²SCAN+U (U = 1 eV on V)", "starting_structure": "a calculated one from the Alexandria database"}, "values": {"sites": {"Mg": {"Vzz_1e21_V_per_m2": 0.82, "asymmetry": 0.55, "isotope": "25Mg", "quadrupole_coupling_size_MHz": 3.94, "highest_NQR_line_MHz": 1.12}, "V1": {"Vzz_1e21_V_per_m2": -9.28, "asymmetry": 0.12, "Vzz_axis": "towards a neighbouring O", "isotope": "51V", "quadrupole_coupling_size_MHz": 11.7, "highest_NQR_line_MHz": 2.5}, "V2": {"Vzz_1e21_V_per_m2": 5.14, "asymmetry": 0.22, "Vzz_axis": "towards a neighbouring O", "isotope": "51V", "quadrupole_coupling_size_MHz": 6.46, "highest_NQR_line_MHz": 1.38}, "V3": {"Vzz_1e21_V_per_m2": -7.1, "asymmetry": 0.36, "Vzz_axis": "towards a neighbouring O", "isotope": "51V", "quadrupole_coupling_size_MHz": 8.92, "highest_NQR_line_MHz": 1.89}, "P1": {"Vzz_1e21_V_per_m2": -1.85, "asymmetry": 0.18}, "P2": {"Vzz_1e21_V_per_m2": -0.97, "asymmetry": 0.59}, "O1": {"Vzz_1e21_V_per_m2": 9.47, "asymmetry": 0.09, "isotope": "17O", "quadrupole_coupling_size_MHz": 5.86, "highest_NQR_line_MHz": 1.76}, "O2": {"Vzz_1e21_V_per_m2": 10.1, "asymmetry": 0.5, "isotope": "17O", "quadrupole_coupling_size_MHz": 6.24, "highest_NQR_line_MHz": 1.79}, "O3": {"Vzz_1e21_V_per_m2": 9.88, "asymmetry": 0.25, "isotope": "17O", "quadrupole_coupling_size_MHz": 6.11, "highest_NQR_line_MHz": 1.81}, "O4": {"Vzz_1e21_V_per_m2": 9.45, "asymmetry": 0.09, "isotope": "17O", "quadrupole_coupling_size_MHz": 5.85, "highest_NQR_line_MHz": 1.75}, "O5": {"Vzz_1e21_V_per_m2": 10.3, "asymmetry": 0.04, "isotope": "17O", "quadrupole_coupling_size_MHz": 6.36, "highest_NQR_line_MHz": 1.91}, "O6": {"Vzz_1e21_V_per_m2": 9.68, "asymmetry": 0.28, "isotope": "17O", "quadrupole_coupling_size_MHz": 5.99, "highest_NQR_line_MHz": 1.77}, "O7": {"Vzz_1e21_V_per_m2": 9.93, "asymmetry": 0.33, "isotope": "17O", "quadrupole_coupling_size_MHz": 6.15, "highest_NQR_line_MHz": 1.81}, "O8": {"Vzz_1e21_V_per_m2": 10.2, "asymmetry": 0.21, "isotope": "17O", "quadrupole_coupling_size_MHz": 6.31, "highest_NQR_line_MHz": 1.88}, "O9": {"Vzz_1e21_V_per_m2": -1.41, "asymmetry": 0.65, "isotope": "17O", "quadrupole_coupling_size_MHz": 0.874, "highest_NQR_line_MHz": 0.245}, "O10": {"Vzz_1e21_V_per_m2": 3.25, "asymmetry": 0.2, "isotope": "17O", "quadrupole_coupling_size_MHz": 2.01, "highest_NQR_line_MHz": 0.598}}}, "ground_state": {"method": "r²SCAN+U", "program": "dft", "energy_above_hull_meV_per_atom": 64, "magnetic_order": "ferromagnetic", "kind_of_order_is_decided_in_this_method": false}, "notes_on_the_results": {"notes": ["By Löwdin's projections, V1's d orbitals hold 3.19 electrons, and dxy + dx²−y² − (dxz + dyz)/2 − dz² is +0.26, with z along the axis of Vzz; V2's d orbitals hold 3.05 electrons, and dxy + dx²−y² − (dxz + dyz)/2 − dz² is +0.57, with z along the axis of Vzz; V3's d orbitals hold 3.06 electrons, and dxy + dx²−y² − (dxz + dyz)/2 − dz² is −0.25, with z along the axis of Vzz. These counts move charge from anions to cations, so they compare only between sites with like neighbours, and to about 0.03 electron. A positive imbalance makes Vzz more positive, but uneven p orbitals, which aren't counted, often outweigh it.", "The remaining notes are on the crystal's structure and ground state.", "The magnetic order is undecided, since the lowest states are too close to rank with confidence.", "The gap depends on the order: in r²SCAN+U and on the same k-points, another state, with opposed spins and no net moment, has a gap that is 0.09 eV wider.", "The electrons with a U may settle in several states, and this is the lowest that a search found in this cell."]}, "run_times": {"this_property": ["r²SCAN+U single point with electric field gradients (29 atoms, 144 k-points, spin-polarised): 73 s on 16 vCPUs (AMD EPYC).", "r²SCAN+U single point (29 atoms, 144 k-points, spin-polarised): 81 s on 16 vCPUs (AMD EPYC).", "Together these used 41 vCPU-minutes."]}}